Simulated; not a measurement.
{"formula": "Y2Fe15Co2", "space_group": "R-3m", "property": "magnetocrystalline anisotropy and orbital moments", "method": {"name": "r²SCAN with spin–orbit coupling, in the projected form, by second variation, summed by tetrahedra, without the spins' canting", "program": "dft", "known_error": "On 20 ferromagnetic metals in our tests, given their measured structures and orders, it had the measured easy direction for 16 and the anisotropy constant within a factor of two for 10, but another order can reverse its sign. r²SCAN has no unique form for spins that can tilt. On 60 random magnets with small cells, in the DFT code but with smearing, older PAW data and coarser k-meshes, the spin–orbit part in its multicollinear form, which we trust less, differed from the projected form's by a median of 21%, and had the other sign for 6."}, "notes": ["The anisotropy is for 0 K, and includes the dipolar energy. We haven't tested the orbital moments against measurements.", "An element's sites are numbered as they come in the structure.", "The remaining notes are on the crystal's structure and ground state.", "r²SCAN puts the magnetic metals Cr, Fe and Co too low in energy beside many of their compounds, so one that has been made can seem unstable, most of all where that element is among its competing phases.", "r²SCAN can give a metal moments that are too large, or that the real one lacks, and can choose the wrong order."], "values": {"anisotropy_constant_MJ_per_m3": -0.11, "anisotropy_energy_meV_per_magnetic_atom": -0.011, "easy_plane_at_right_angles_to": "c", "direction_is_clear_of_the_k_point_error": true, "field_that_turns_it_out_of_the_plane_T": 0.15, "spin_magnetisation_T": 1.88, "orbital_moments_μB": {"spins along c": {"Y": -0.008, "Fe1": 0.042, "Fe2": 0.047, "Fe3": 0.046, "Co": 0.087}, "spins along a": {"Y": -0.007, "Fe1": 0.04, "Fe2": 0.047, "Fe3": 0.045, "Co": 0.086}}}, "structure": {"cell": {"a": 8.501, "c": 12.458}, "sites": [["Y", "6c", 0, 0, 0.3387], ["Fe", "9d", 0.5, 0, 0.5], ["Fe", "18f", 0.2958, 0, 0], ["Fe", "18h", 0.165, 0.835, 0.1758], ["Co", "6c", 0, 0, 0.0928]], "relaxed_in": "r²SCAN", "starting_structure": "a calculated one from the Alexandria database"}, "ground_state": {"method": "r²SCAN", "program": "dft", "energy_above_hull_meV_per_atom": 65, "magnetic_order": "ferromagnetic"}, "notes_on_the_results": {"notes": ["Spin–orbit coupling is added to the collinear state by second variation. In r²SCAN the spin moments within atomic spheres are Y −0.37, Fe1 2.68, Fe2 2.84, Fe3 2.81, Co 2.06 μB. The magnetic atoms are taken to be those of Fe1, Fe2, Fe3 and Co.", "The spins lie in the plane at right angles to c. Along c they cost 0.0107 meV per magnetic atom more, so K = −0.112 MJ/m³, to within about 0.019 from the k-points and how they are summed.", "In meV per magnetic atom, the energy along a less that along c is made of −0.0211 from spin–orbit coupling in second variation with smearing, −0.0037 from removing the smearing and +0.0141 from the dipolar fields between the atoms (without a sample's shape). Half the change in each element's spin–orbit energy is Y −0.0039, Fe −0.0009, Co −0.0167. That splits what two elements cause together equally between them, and would add up to the first part if second order were exact.", "Orbital moments are means over a site's atoms, projected on orthogonalised (Löwdin) atomic orbitals, in second variation, and positive where parallel to the atom's spin.", "As a magnet it has no easy axis, and so no magnetic hardness.", "The dipolar part is summed over the spin density of the run without spin–orbit coupling. It leaves out each atom's field on itself, taking an atom to be all the points that lie nearest to it. With touching spheres as the atoms, it would be +0.0144 meV per magnetic atom, in place of +0.0141.", "In its projected form, r²SCAN sees the spin density only along the direction that is being tested, so a tilt of the spins away from that direction has no exchange field. Symmetry lets the spins cant when they lie along some of these directions. The projected form leaves out the energy of that canting, which can exceed the whole anisotropy, and reverse its sign.", "The finest k-mesh has 1,400 points. The directions' energies are summed on it by tetrahedra, which have no smearing but converge more slowly with the k-mesh. The density, the spin and orbital moments and the elements' shares have a Gaussian smearing of 0.1 eV. The PAW data and the cutoff, of 561 eV, are the defaults of the DFT code."]}, "run_times": {"this_property": ["r²SCAN single point (19 atoms, 175 k-points, spin-polarised): 27 s on 8 vCPUs (Intel Xeon).", "NumPy and SciPy, dipolar sum over the spin density: 11 s on 8 vCPUs (Intel Xeon).", "r²SCAN single point with force-theorem magnetic anisotropy, continued from the converged state (19 atoms, 175 k-points, 1,400-point k-mesh for the non-self-consistent bands, spin-polarised): 6.2 min on 8 vCPUs (Intel Xeon).", "Together these used 55 vCPU-minutes."]}}